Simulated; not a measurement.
{"formula": "SrBi2Cu2O4Te2", "space_group": "I4/mmm", "property": "electric field gradients and quadrupole couplings", "method": {"name": "r²SCAN+rVV10", "program": "dft", "known_error": "In our tests on 74 crystals, 83 quadrupole couplings of various elements lay typically 10% from the measured ones, and within 25% four times in five, though small ones can be far off."}, "notes": ["The gradients are for atoms at rest. Vzz is the tensor's principal value of largest size. A coupling is the size of eQVzz/h, for the isotope's tabulated quadrupole moment Q (Stone, IAEA, INDC(NDS)-0833, 2021, and for Bi arXiv:2503.19488). The gradients are calculated with harder PAW data than usual, which can change the gradients at elements other than Bi by about a tenth.", "Spin–orbit coupling is left out, which can move the gradients at and beside Bi and Te. In our tests it moved some heavy elements' by next to nothing, and Bi's in Bi₂Se₃ by over half."], "caution": "Some of these results are doubtful; see the notes after them.", "values": {"sites": {"Sr": {"Vzz_1e21_V_per_m2": -8.59, "asymmetry": 0.0, "isotope": "87Sr", "quadrupole_coupling_size_MHz": 63.3, "highest_NQR_line_MHz": 10.6}, "Bi": {"Vzz_1e21_V_per_m2": -26.3, "asymmetry": 0.0, "Vzz_axis": "along c", "isotope": "209Bi", "quadrupole_coupling_size_MHz": 268, "highest_NQR_line_MHz": 44.7}, "Cu": {"Vzz_1e21_V_per_m2": 1.26, "asymmetry": 0.0, "isotope": "63Cu", "quadrupole_coupling_size_MHz": 6.73, "highest_NQR_line_MHz": 3.36}, "O": {"Vzz_1e21_V_per_m2": 9.11, "asymmetry": 0.85, "isotope": "17O", "quadrupole_coupling_size_MHz": 5.64, "highest_NQR_line_MHz": 1.53}, "Te": {"Vzz_1e21_V_per_m2": -22.2, "asymmetry": 0.0}}}, "structure": {"cell": {"a": 3.905, "c": 28.198}, "sites": [["Sr", "2a", 0, 0, 0], ["Bi", "4e", 0, 0, 0.4077], ["Cu", "4d", 0, 0.5, 0.25], ["O", "8g", 0, 0.5, 0.0579], ["Te", "4e", 0, 0, 0.1895]], "relaxed_in": "r²SCAN+rVV10", "starting_structure": "a calculated one from the Alexandria database"}, "ground_state": {"method": "r²SCAN+rVV10", "program": "dft", "energy_above_hull_meV_per_atom": 77, "magnetic_order": "none"}, "notes_on_the_results": {"notes": ["By Löwdin's projections, Bi's p orbital along the axis of Vzz holds 0.77 electrons, and the two across it 0.56 each on average. These counts move charge from anions to cations, so they compare only between sites with like neighbours, and to about 0.03 electron. In our tests such counts followed large changes of a gradient, but not always those of about 10%.", "At Sr, Cu, O and Te, a coarser mesh of k-points may change the gradient by up to a quarter, or by 0.04 × 10²¹ V/m² where it is small.", "Where the asymmetry is near 1, Vzz's sign and axis say little."]}, "run_times": {"this_property": ["r²SCAN+rVV10 single point with electric field gradients (11 atoms, 1,024 k-points, 800 eV cutoff): 49 s on 16 vCPUs (AMD EPYC).", "r²SCAN+rVV10 single point with electric field gradients (11 atoms, 400 k-points, 800 eV cutoff): 61 s on 4 vCPUs (AMD EPYC).", "r²SCAN+rVV10 single point (11 atoms, 400 k-points): 33 s on 4 vCPUs (AMD EPYC).", "Together these used 19 vCPU-minutes."]}}